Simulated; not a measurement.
{"formula": "CaZrGeO5", "space_group": "P-1", "property": "barrier to an ion's migration", "of": {"ion": "Ca", "charge": 2, "mechanism": "vacancy", "path": "the easiest that leads in all three directions"}, "method": {"name": "r²SCAN in a supercell, on paths from nudged elastic bands in the learned potential PET-MAD", "program": "The DFT code, with UPET 0.3.1 and ASE 3.30 for the paths", "known_error": "For doubly charged ions in crystals without moments we have compared only four barriers with measurements, which plain r²SCAN missed by 0.1 to 0.3 eV, three of them too low; the highest of those barriers is about 2.7 eV."}, "notes": ["The barrier is the least energy, above the lowest form of one isolated vacancy, at which the hops that were found join into one network in three directions. The energy to make the vacancy, its binding to other defects, and zero-point motion are left out.", "The supercell has 64 atoms and repeats every 8.4 Å, with the crystal's lattice held. The vacancy is made by removing Ca²⁺, against a uniform background charge, so no polaron goes with it.", "The potential's own figures come from structures that the learned potential PET-MAD relaxed and DFT didn't. The potential was trained on r²SCAN, and has no notion of charge.", "The search follows a limited number of forms and hops, and can miss a lower path.", "Fixed settings of the search for hops, unless a run says otherwise: BFGS relaxes the defect's forms to 0.015 eV/Å or for 150 steps, whichever comes first. Each hop is first relaxed halfway along, in up to 5 of the roomiest ways past the atoms in between. Only hops that may bear on a barrier, and a few more, get a band, by one of those ways. Another way gets one only if its middle lies below that band's top, so a lower way can be missed. A band starts with 5 to 9 images between its ends, and has springs of 1 eV/Å² and the improved tangent. FIRE moves it to 0.3 eV/Å or for 25 steps, and then, with its top image climbing and looser limits for the others, to 0.04 eV/Å or for 80 steps. A band that passes a resting place is split there. A top image that hasn't settled is then moved on its own, by BFGS. A hop is given up if its ends relax to other places, if over 0.12 eV/Å is left on its top image, or if an atom jumps over 2.2 Å between images. In a larger cell BFGS relaxes each form and saddle to 0.01 eV/Å or for 110 steps, with a saddle kept from moving along its unstable mode, or along its band if none is found. It counts as lost there if its fastest atom's distance to one of its 4 nearest neighbours changes by over 0.3 Å. Any band still running 120 minutes into the search is stopped, and so is any relaxation at 180 minutes.", "Fixed settings of the denser bands in PET-MAD: up to 12 hops that still have no saddle, and may decide the easiest path or the barrier that was asked for, get such bands from two starts, and keep the lower. Those have 7 to 35 images between their ends, whatever number the run has set, and springs of 5 eV/Å². FIRE moves them whole for up to 250 steps, and only then do their top images climb, by BFGS. They are given up 220 minutes into the search, and in this potential the search's other two limits on time are 180 minutes longer than usual.", "Fixed settings of DFT's correction of a hop: it takes up to 10 quasi-Newton steps, which start from the potential's force constants and move no atom over 0.2 Å. They end once the next is predicted to change the energy by under 0.02 eV, or 0.06 after the last that is allowed, and that change is added. A saddle whose first forces reach 0.15 eV/Å (rms) is also tested by a step off it, if any step is left.", "The remaining notes are on the crystal's structure and ground state.", "The gap in r²SCAN is typically 20 to 30% too narrow, by our tests."], "caution": "Some of these results are doubtful; see the notes after them.", "structure": {"cell": {"a": 5.579, "b": 5.79, "c": 7.469, "alpha": 104.42, "beta": 101.78, "gamma": 107.29}, "sites": [["Ca", "2i", 0.3462, 0.6811, 0.2052], ["Zr", "1a", 0, 0, 0], ["Zr", "1b", 0, 0, 0.5], ["Ge", "2i", 0.3148, 0.6747, 0.7508], ["O", "2i", 0.0734, 0.6627, 0.8728], ["O", "2i", 0.1028, 0.9303, 0.2509], ["O", "2i", 0.2829, 0.3748, 0.6045], ["O", "2i", 0.3112, 0.891, 0.6251], ["O", "2i", 0.3975, 0.2459, 0.0567]], "relaxed_in": "r²SCAN", "starting_structure": "a calculated one from the Materials Project"}, "values": {"barrier_in_all_three_directions_eV": 2.94, "hops_calculated_in_DFT": [{"between": "two Ca sites", "length_Å": 4.58, "saddle_above_the_lowest_form_eV": 2.33}, {"between": "two Ca sites", "length_Å": 5.51, "saddle_above_the_lowest_form_eV": 2.94}, {"between": "two Ca sites", "length_Å": 5.79, "direction": "along b", "saddle_above_the_lowest_form_eV": 3.82}], "neighbours_of_the_moving_ion": {"at_the_limiting_saddle": "4 O at 2.10 to 2.37 Å and 2 Ge at 2.69 to 3.07 Å", "nearest_other_atom_there": "O at 3.01 Å", "nearest_O_there_had_they_not_moved": "1.58 to 2.69 Å", "nearest_O_when_it_is_on_its_lattice_site": "6 at 2.27 to 2.61 Å"}, "by_the_learned_potential_alone": {"barrier_in_all_three_directions_without_size_correction_eV": 2.9, "energies_along_the_limiting_hop_without_size_correction_eV": [0.0, 0.28, 0.72, 1.51, 2.39, 2.9, 2.26, 1.45, 0.65, 0.23, 0.0], "limiting_hop_bows_by_Å": 0.5}}, "ground_state": {"method": "r²SCAN", "program": "dft", "energy_above_hull_meV_per_atom": 10, "magnetic_order": "none"}, "notes_on_the_results": {"notes": ["The path also needs 2 other kinds of hop, with lower saddles, which this calculation left to the potential. The search tries no hop longer than 5.9 Å, and the 2.94 eV hop is nearly that long, so it may have missed a lower path.", "The barrier isn't corrected for the strain between the defect and its periodic copies, which is often worth 0.1 eV. The potential's correction, from a cell of 320 atoms (16.1 Å), wasn't applied, since not every form and saddle could be followed into that cell. With the larger cell's energies, the potential's own barrier would go from 2.90 to 2.60 eV. No elastic band was run there, and its forms and saddles were only relaxed again, so one of them may have turned into another. By a sum over point charges, the charge's interaction with its copies makes the barrier too high by about 3.5 eV divided by the static permittivity, which wasn't calculated.", "On the potential's vacancy and saddle, r²SCAN found forces of 0.20 eV/Å (rms). Relaxing them in r²SCAN moved atoms by up to 0.09 Å. That took 2 steps for the vacancy and 2 steps for the saddle.", "Of 7 candidate hops, the potential has a finished band for 6. The search dropped 1 of the 7 beforehand, for lying over about 5 eV halfway or for sliding to another resting place. With no correction for the cell's size, it has the limiting hop's top at 2.90 eV. The lowest hops that this calculation left to the potential are one of 3.98 Å, with its top at 1.65 eV; one of 4.22 Å, at 1.97 eV; one of 5.58 Å along a, at 3.40 eV.", "The easiest path, which crosses the crystal along a, takes 2.18 eV, by a calculation that rests partly on structures which only the potential relaxed.", "In the supercell the potential has 1.65 eV for the saddle that limits its own easiest path, and on the same structures, with no atom moved, a second potential, PET-OMat, has 1.77 eV."]}, "run_times": {"this_property": ["The learned potential PET-MAD, relaxations and nudged elastic bands for a vacancy's hops, then single points of the smaller cell in PET-OMat (63 atoms, at least 6 paths, minima and saddles relaxed again with 319 atoms): 9.5 min on 16 vCPUs (AMD EPYC).", "The learned potential PET-MAD, finite-difference Hessian to precondition DFT's steps, 4 runs (63 atoms): 52 to 74 s each on 4 vCPUs (AMD EPYC), summing to 4.5 min.", "r²SCAN single point, 13 runs (63 atoms, 1 k-point, charged cell): 13 to 17 s each on 4 vCPUs (AMD EPYC), summing to 3.4 min.", "Together these used 3.1 vCPU-hours."]}}